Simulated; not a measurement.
{"formula": "PbPu(BO3)2", "space_group": "R-3", "property": "magnetic ground state among collinear orders", "method": {"name": "r²SCAN", "program": "dft", "known_error": "On compounds of Ce, Yb and the actinides in our tests, it told rightly whether a magnet has a net moment or is an antiferromagnet in 29 of 41, and gave moments to 30 of 43 that have no magnetic order."}, "notes": ["The moments are spins alone, and a site's is that within a sphere whose radius is about 0.4 of its atom's shortest bond.", "The values with spin–orbit coupling rest on a further run, with no atom moved and the spins started along c. All the others leave it out. A small change in an actinide's spin doesn't show that the coupling matters little.", "A partly filled 5f shell has several states in r²SCAN, and a calculation can end in one that is up to 0.1 eV per atom above the lowest, with another gap and another ranking of the magnetic orders.", "The moments on plutonium are the spins alone, without the orbital moment, which opposes the spin and is usually as large or larger. The real moments on plutonium, and their order, may be quite different, or they may vanish.", "r²SCAN puts the filled 5f levels of plutonium too high and the empty ones too low, so the real gap may be much wider than r²SCAN's, as it was by 1.5 to 2 eV in our tests of three dioxides."], "caution": "Some of these results are doubtful; see the notes after them.", "structure": {"cell": {"a": 5.121, "c": 17.763}, "sites": [["Pb", "3a", 0, 0, 0], ["Pu", "3b", 0, 0, 0.5], ["B", "6c", 0, 0, 0.2438], ["O", "18f", 0.0362, 0.2852, 0.2439]], "relaxed_in": "r²SCAN", "starting_structure": "a calculated one from the Alexandria database"}, "values": {"magnetic_order": "ferromagnetic", "kind_of_order_is_decided_in_this_method": false, "net_moment_μB_per_formula_unit": 4.0, "magnetisation_T": 0.35, "site_moments_μB": {"Pu": 3.6}, "with_spin_orbit": {"sizes_of_spin_moments_μB": {"Pu": 3.43}, "net_spin_moment_μB_per_formula_unit": 3.84}, "without_it_on_the_same_k_points": {"sizes_of_spin_moments_μB": {"Pu": 3.6}, "net_spin_moment_μB_per_formula_unit": 4.0}, "list_of_orders": [{"order": "parallel spins", "energy_meV_per_magnetic_atom": 0}, {"order": "spins opposed in none of the Pu–Pu pairs at 5.12 Å and all at 6.62 Å", "energy_meV_per_magnetic_atom": 0.2}, {"order": "spins opposed in 1/3 of the Pu–Pu pairs at 5.12 Å and 1/6 at 6.62 Å", "energy_meV_per_magnetic_atom": 1.2}, {"order": "spins opposed in 2/3 of the Pu–Pu pairs at 5.12 Å and 2/3 at 6.62 Å", "energy_meV_per_magnetic_atom": 2.3}]}, "ground_state": {"method": "r²SCAN", "program": "dft", "energy_above_hull_meV_per_atom": 64}, "notes_on_the_results": {"notes": ["By their coarse meshes of k-points, the list's energies can be several meV off.", "The magnetic order is undecided, since the lowest states are too close to rank with confidence. One of them has opposed spins and no net moment, and the values are for another.", "This is the lowest state found from five collinear starts. The list's distances and energies, per Pu, are from rougher runs with fewer k-points, on the structure relaxed from parallel spins. With the full k-points, and relaxed only where that promised a gain, the best other state lies 0.3 meV per Pu higher. The gap depends on the order: in r²SCAN and on the same k-points, another state, with opposed spins and no net moment, has a gap that is 0.09 eV wider. The list leaves out further states, from +2.4 up."]}}